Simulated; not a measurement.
{"formula": "BaS2", "space_group": "Immm", "property": "band gap", "method": {"name": "HSE06, without phonons or spin–orbit coupling, but for the values that name the coupling", "program": "dft", "known_error": "In our tests on 150 semiconductors to which it gave 1 to 4 eV, HSE06 missed the measured gap by 0.3 eV on average, and was up to about 1 eV too narrow in ionic ones."}, "notes": ["HSE06's band edges were sought on its k-mesh, at points where the ground state's bands lie at or near their edges, and where its own levels pointed to a narrower gap. So a place that symmetry doesn't fix is usually taken from those bands, and is only rough.", "Coordinates of k are in the reciprocal axes of the conventional cell."], "structure": {"cell": {"a": 5.315, "b": 5.622, "c": 6.036}, "sites": [["Ba", "2a", 0, 0, 0], ["S", "4f", 0.3015, 0.5, 0]], "relaxed_in": "r²SCAN+rVV10", "starting_structure": "a calculated one from the Alexandria database"}, "values": {"band_gap_eV": 1.97, "gap_type": "indirect", "valence_top_at": "zone-boundary point k = (0, 0.5, 0.5)", "conduction_bottom_at": "near k = (0.5, 0, 0)", "least_direct_gap_eV": 2.44, "least_direct_gap_at": "near k = (0.52, 0, 0.02)", "band_gap_with_spin_orbit_eV": 1.97}, "measured": ["Measured on BaS2 (C2/c): band gap 2.72 eV (nanostructure, diffuse reflectance)."], "ground_state": {"method": "r²SCAN+rVV10", "program": "dft", "energy_above_hull_meV_per_atom": 49, "band_gap_eV": 1.2, "magnetic_order": "none"}, "notes_on_the_results": {"notes": ["Spin–orbit coupling doesn't change the gap in r²SCAN on this structure, and so is taken not to change HSE06's.", "The remaining notes are on the crystal's structure and ground state.", "Another structure of this formula, a measured one (COD 2106695) in space group C2/c, lies 43 meV per atom below the crystal."]}, "run_times": {"this_property": ["HSE06 single point with band energies (3 atoms, 192 k-points, bands at 5 k-points): 9 s on 16 vCPUs (AMD EPYC).", "r²SCAN single point, 2 runs (3 atoms): 5 s (108 k-points) and 6 s (432 k-points) on 4 vCPUs (AMD EPYC).", "r²SCAN single point with band energies, 3 runs (3 atoms, 108 k-points): from 6 s (bands at 15 k-points) to 11 s (bands at 155 k-points) on 4 vCPUs (AMD EPYC), summing to 24 s.", "r²SCAN+SOC single point with band energies (3 atoms, 108 k-points, with a search for the band edges over many further k-points): 13 s on 4 vCPUs (AMD EPYC).", "Together these used 5.6 vCPU-minutes.", "Of these, the runs added for a study of the band edges with spin–orbit coupling (methods run: r²SCAN, r²SCAN+SOC) used 3.2 vCPU-minutes.", "A calculation may also rest on runs that weren't added for it."]}}